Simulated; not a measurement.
{"formula": "AuTlSb", "space_group": "Pna2_1", "property": "Mössbauer parameters", "of": {"nucleus": "121Sb"}, "method": {"name": "r²SCAN+rVV10", "program": "dft", "known_error": "In our tests its isomer shifts missed 16 measured ones by 0.5 mm/s on average, and its quadrupole couplings missed 83 measured ones of various elements, three of them Sb's, by 10% in the median."}, "notes": ["The parameters are for atoms at rest. Velocities are for the γ ray of 37.13 keV. The coupling is eQVzz, for the ground level's tabulated quadrupole moment Q of −543 mb (Stone, IAEA, INDC(NDS)-0833, 2021). A site's number counts its element's sites in the structure's order.", "The isomer shift is against InSb, from the density at the nucleus by a straight line that is fitted to the measured shifts of 16 sites. In our tests that line put InSb itself at +0.47 mm/s, and not at zero. How well it ranks similar crystals hasn't been tested.", "Spin–orbit coupling is left out, which can move the gradients at and beside Au, Tl and Sb. In our tests it moved some heavy elements' by next to nothing, and Bi's in Bi₂Se₃ by over half."], "values": {"sites": {"Sb1": {"isomer_shift_mm_per_s": -0.85, "quadrupole_coupling_mm_per_s": -4.28, "Vzz_1e21_V_per_m2": 9.76, "asymmetry": 0.07, "Vzz_axis": "towards a neighbouring Sb"}, "Sb2": {"isomer_shift_mm_per_s": -1.1, "quadrupole_coupling_mm_per_s": -4.13, "Vzz_1e21_V_per_m2": 9.41, "asymmetry": 0.29, "Vzz_axis": "at 67° to its shortest bond (to Au)"}}, "mean_isomer_shift_mm_per_s": -0.98}, "structure": {"cell": {"a": 6.598, "b": 14.489, "c": 6.574}, "sites": [["Au", "4a", 0.0367, 0.1093, 0], ["Au", "4a", 0.0381, 0.3591, 0.4772], ["Tl", "4a", 0.0794, 0.7041, 0.386], ["Tl", "4a", 0.1238, 0.4657, 0.1119], ["Sb", "4a", 0.1045, 0.9281, 0.1192], ["Sb", "4a", 0.1531, 0.1812, 0.3657]], "relaxed_in": "r²SCAN+rVV10", "starting_structure": "a calculated one from the Materials Project"}, "ground_state": {"method": "r²SCAN+rVV10", "program": "dft", "energy_above_hull_meV_per_atom": 0, "magnetic_order": "none"}, "notes_on_the_results": {"notes": ["By Löwdin's projections, Sb1's valence shell holds 1.72 s and 3.40 p electrons, of which the p orbital along the axis of Vzz holds 1.00 electrons, and the two across it 1.20 each on average; Sb2's valence shell holds 1.75 s and 3.37 p electrons, of which the p orbital along the axis of Vzz holds 0.99 electrons, and the two across it 1.19 each on average. These counts move charge from anions to cations, so they compare only between sites with like neighbours, and to about 0.03 electron. In our tests an imbalance of under 0.2 electron followed the gradient poorly. In a few test crystals an s electron was worth about −19 mm/s of shift, and a p electron +1."]}, "run_times": {"this_property": ["r²SCAN+rVV10 single point with electric field gradients, 2 runs (24 atoms): 49 s (168 k-points) and 1.7 min (294 k-points) on 16 vCPUs (AMD EPYC).", "r²SCAN+rVV10 single point (24 atoms, 168 k-points): 2.4 min on 16 vCPUs (AMD EPYC).", "Together these used 78 vCPU-minutes."]}}